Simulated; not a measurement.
{"formula": "Ca5Cu3", "space_group": "P4/mmm", "property": "electric field gradients and quadrupole couplings", "method": {"name": "r²SCAN", "program": "dft", "known_error": "In our tests on 74 crystals, 83 quadrupole couplings of various elements lay typically 10% from the measured ones, and within 25% four times in five, though small ones can be far off."}, "caution": "Some of these results are doubtful; see the notes after them.", "structure": {"cell": {"a": 3.589, "c": 16.644}, "sites": [["Ca", "1a", 0, 0, 0], ["Ca", "2g", 0, 0, 0.2077], ["Ca", "2h", 0.5, 0.5, 0.397], ["Cu", "1b", 0, 0, 0.5], ["Cu", "2h", 0.5, 0.5, 0.1051]], "relaxed_in": "r²SCAN", "starting_structure": "a calculated one from the Alexandria database"}, "values": {"sites": null}, "ground_state": {"method": "r²SCAN", "program": "dft", "energy_above_hull_meV_per_atom": 88, "magnetic_order": "none"}, "notes_on_the_results": {"notes": ["The gradients are for atoms at rest. Vzz is the tensor's principal value of largest size, in 10²¹ V/m², and η its asymmetry. C_Q is the size of eQVzz/h, for ⁶³Cu, which has spin 3/2 and Q = −220 mb (Stone, IAEA, INDC(NDS)-0833, 2021). A site's number counts its element's sites in the structure's order. None is given as a value, since a gradient at Cu didn't settle.", "At Cu1, Vzz = +0.48 along c and η = 0, so ⁶³Cu has C_Q = 2.56 MHz and its NQR line at 1.28 MHz. A coarser mesh of k-points changes it by 21%.", "The gradient at Cu2 didn't settle, since its Vzz of about +0.15 changes by 0.05 on a coarser mesh of k-points.", "By Löwdin's projections, Cu1's d orbitals hold 9.78 electrons, and dxy + dx²−y² − (dxz + dyz)/2 − dz² is 0.00, with z along the axis of Vzz. These counts move charge from anions to cations, so they compare only between sites with like neighbours, and to about 0.03 electron. A positive imbalance makes Vzz more positive, but uneven p orbitals, which aren't counted, often outweigh it.", "Vzz at other sites: Ca1 +0.40, Ca2 +0.03, Ca3 +0.01.", "At another element's site that isn't called unsure, a coarser mesh of k-points may change the gradient by up to a quarter, or by 0.04 × 10²¹ V/m² where it is small.", "The remaining notes are on the crystal's structure and ground state.", "Another structure of this formula, one built by analogy in space group I4/mcm, lies 56 meV per atom below the crystal."]}, "run_times": {"this_property": ["r²SCAN single point with electric field gradients (8 atoms, 1,944 k-points): 27 s on 16 vCPUs (Intel Xeon).", "r²SCAN single point with electric field gradients (8 atoms, 900 k-points): 33 s on 4 vCPUs (Intel Xeon).", "r²SCAN single point (8 atoms, 392 k-points): 34 s on 4 vCPUs (Intel Xeon).", "Together these used 12 vCPU-minutes."]}}